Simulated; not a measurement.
{"formula": "BaAs2", "space_group": "Pc", "property": "dielectric response", "method": {"name": "r²SCAN perturbation theory for the field, and r²SCAN+rVV10 finite displacements for the vibrations, at 0 K", "program": "dft", "known_error": "In our tests against measurements, in r²SCAN, electronic permittivities of main-group and closed-shell compounds were typically 4% too high (65 crystals), and static ones under 20 were 4% off (85, mostly measured at room temperature)."}, "notes": ["In our tests on crystals that have gaps under 1.5 eV and no Pb or Bi, the electronic permittivity was up to 40% off.", "The indices and the reflectance, at normal incidence, hold well below the gap and above the vibrations, and the polarisability is by Clausius and Mossotti's relation. A single permittivity is a mean over directions, and the single index and the reflectance follow from the mean electronic permittivity. The principal indices are listed lowest first, and the birefringence is their spread.", "Tensors have x along a and y in the plane of a and b, and a Born tensor is that of the atom at its site's listed position, with a row for each direction of the field. An element's sites are numbered in the structure's order.", "The listed frequencies are harmonic, at Γ and transverse, with each degenerate set given once. Stability away from Γ wasn't calculated.", "The static permittivity is for a cell that keeps its shape, so it leaves out any part from a piezoelectric strain."], "caution": "Some of these results are doubtful; see the notes after them.", "structure": {"cell": {"a": 6.58, "b": 12.606, "c": 8.099, "beta": 127.96}, "sites": [["Ba", "2a", 0, 0.0771, 0], ["Ba", "2a", 0.2791, 0.2741, 0.5697], ["Ba", "2a", 0.5516, 0.4163, 0.2027], ["As", "2a", 0.1051, 0.4885, 0.2394], ["As", "2a", 0.4305, 0.0777, 0.9055], ["As", "2a", 0.5727, 0.1083, 0.4622], ["As", "2a", 0.7189, 0.155, 0.2526], ["As", "2a", 0.8529, 0.3439, 1.0026], ["As", "2a", 0.898, 0.3467, 0.7138]], "relaxed_in": "r²SCAN+rVV10", "starting_structure": "a measured one from the Crystallography Open Database"}, "values": {"static_permittivity": 19.7, "electronic_permittivity": 12.0, "ionic_permittivity": 7.63, "refractive_index": 3.47, "principal_refractive_indices": [3.036, 3.571, 3.761], "birefringence": 0.725, "reflectance_below_the_gap": 0.305, "electronic_polarisability_Å3_per_formula_unit": 16.6, "static_permittivity_tensor": [[18.7, 0, -2.6], [0, 21.1, 0], [-2.6, 0, 19.2]], "electronic_permittivity_tensor": [[11.1, 0, -2.4], [0, 12.7, 0], [-2.4, 0, 12.2]], "born_charges_e": [{"site": "Ba1", "mean": 2.65, "tensor": [[2.82, 0.09, 0.04], [0.23, 2.41, -0.3], [0.36, -0.04, 2.74]]}, {"site": "Ba2", "mean": 3.05, "tensor": [[3.03, -0.77, 0.33], [0.47, 3.13, 0.21], [0.07, 0.02, 2.98]]}, {"site": "Ba3", "mean": 2.62, "tensor": [[3.0, -0.1, 0.08], [0.02, 1.94, -0.05], [0.09, 0.01, 2.92]]}, {"site": "As1", "mean": -1.11, "tensor": [[-1.56, -0.14, -0.28], [-0.14, -0.5, 0.41], [-0.03, 0.5, -1.25]]}, {"site": "As2", "mean": -1.42, "tensor": [[-1.58, 0.13, 0.18], [-0.34, -1.04, 0.93], [0.15, -0.07, -1.65]]}, {"site": "As3", "mean": -1.44, "tensor": [[-1.31, 0.71, -0.11], [0.71, -1.57, 0.03], [-0.17, 0.1, -1.44]]}, {"site": "As4", "mean": -1.37, "tensor": [[-1.36, 0.12, -0.31], [-0.73, -1.74, -0.59], [-0.36, 0, -1.01]]}, {"site": "As5", "mean": -1.47, "tensor": [[-1.35, 0.68, 0.19], [0.02, -1.37, -0.27], [-0.33, -0.38, -1.69]]}, {"site": "As6", "mean": -1.51, "tensor": [[-1.68, 0.26, -0.12], [0.15, -1.25, 0.05], [0.21, 0.59, -1.61]]}], "infrared_active_frequencies_cm-1": [30, 35, 41, 43, 50, 52, 53, 59, 59, 63, 64, 67, 68, 73, 75, 79, 81, 89, 89, 90, 92, 95, 97, 100, 103, 105, 105, 109, 115, 119, 119, 123, 128, 131, 132, 140, 141, 146, 154, 191, 195, 212, 216, 224, 227, 230, 231, 237, 241, 241, 246], "permittivity_that_each_adds": [0.2, 0.07, 0.84, 0.16, 0.07, 0.04, 0.34, 0.04, 0.2, 0.14, 0.03, 0.17, 0.0, 0.21, 0.05, 0.27, 0.36, 0.33, 0.18, 0.01, 0.07, 0.12, 0.42, 0.01, 0.41, 0.35, 0.53, 0.25, 1.04, 0.24, 0.0, 0.25, 0.01, 0.0, 0.0, 0.07, 0.0, 0.02, 0.04, 0.0, 0.0, 0.02, 0.0, 0.01, 0.0, 0.01, 0.01, 0.01, 0.0, 0.01, 0.01], "other_optical_frequencies_cm-1": [], "highest_polar_longitudinal_frequency_cm-1": 246}, "ground_state": {"method": "r²SCAN+rVV10", "program": "dft", "energy_above_hull_meV_per_atom": 0, "magnetic_order": "none"}, "notes_on_the_results": {"notes": ["The least direct gap is only 0.56 eV in r²SCAN+rVV10, whose gaps are usually too narrow, so the electronic permittivity and the figures that grow with it may be too large. In our tests r²SCAN's ε∞ was 7% above measurement in GaAs, but 29% in Cu₂O, whose band edge has d states.", "Of the 7.63 that the ions add to the mean permittivity, 1.04 comes from the vibration at 115 cm⁻¹ (kinetic energy 62% As and 38% Ba) and 0.84 from that at 41 cm⁻¹ (53% Ba and 47% As). The lowest vibration that adds 0.1 or more is at 30 cm⁻¹ (77% As and 23% Ba), and adds 0.20. The polar vibrations' mean frequency, weighted by what each adds and taken over inverse squares, is 67 cm⁻¹.", "The lowest optical vibration's kinetic energy is 77% As and 23% Ba, and the highest one's 100% As.", "The remaining notes are on the crystal's structure and ground state.", "At its size, the gap in r²SCAN+rVV10 is typically 20 to 40% too narrow, by our tests, and can be under half the real one."]}, "run_times": {"this_property": ["r²SCAN+rVV10 finite-difference Γ-point phonons with their ground state (18 atoms, 80 k-points): 16 min on 16 vCPUs (AMD EPYC).", "r²SCAN DFPT permittivity and Born charges with their ground state (18 atoms, 80 k-points, 196-point k-mesh for the density and further k-points of its own for the field's response): 9.9 min on 16 vCPUs (AMD EPYC).", "Together these used 6.9 vCPU-hours."]}}